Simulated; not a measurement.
{"formula": "Ge3As2P", "space_group": "C2/m", "property": "relaxed structure and formation energy", "method": {"name": "r²SCAN+rVV10", "program": "dft", "known_error": "On layered crystals in our tests, it missed measured formation enthalpies by 0.08 eV per atom and volumes by 1.9% on average. Its competing phases and elements may have used any of our builds. Put on one zero, their energies agreed within 0.13 meV per atom in nine of ten, but about one magnetic run in fifty ended in another state."}, "notes": ["The hull is built from a list of measured and predicted phases of these elements, in the same method. Most of those were relaxed by a learned potential and then loosely by DFT, which in a few left the potential's cell as it was.", "A label such as Ge1 counts that element's sites, in the structure's order.", "Our list of phases has no other structure of this formula, so none was compared."], "caution": "Some of these results are doubtful; see the notes after them.", "values": {"formation_energy_eV_per_atom": -0.039, "energy_above_hull_meV_per_atom": 5, "cohesive_energy_eV_per_atom": 3.68, "band_gap_eV": 0.74, "gap_is_direct": true, "least_direct_gap_eV": 0.74, "density_g_per_cm3": 4.82, "volume_Å3_per_atom": 22.91, "magnetic_order": "none", "dimensions_of_bonding": 2, "is_polar": false, "nearest_neighbours_Å": {"Ge–P": 2.37, "Ge–As": 2.44}, "neighbours": {"Ge1": "1 P at 2.37 Å, 1 Ge at 2.45 Å and 2 As at 2.45 Å [GePAs₂, with angles of 99 and 115°]", "Ge2": "3 As at 2.44 Å and 1 Ge at 2.45 Å [GeAs₃, with angles of 100 and 109°]", "Ge3": "2 P at 2.37 Å, 1 As at 2.45 Å and 1 Ge at 2.45 Å [GeP₂As, with angles of 104 and 109°]", "As1": "3 Ge (1 at 2.44 and 2 at 2.45 Å)", "As2": "3 Ge (2 at 2.44 and 1 at 2.45 Å)", "P": "3 Ge at 2.37 Å"}, "lowest_mixture_of_other_formulas": [{"formula": "GeAs", "space_group": "C2/m", "share_of_atoms": 0.667, "formation_energy_eV_per_atom": -0.056, "structure_is_from": "the Materials Project"}, {"formula": "GeP", "space_group": "C2/m", "share_of_atoms": 0.333, "formation_energy_eV_per_atom": -0.021, "structure_is_from": "the Materials Project"}], "energy_above_that_mixture_meV_per_atom": 5}, "structure": {"cell": {"a": 15.874, "b": 3.732, "c": 9.545, "beta": 103.49}, "sites": [["Ge", "4i", 0.0688, 0, 0.0904], ["Ge", "4i", 0.2543, 0, 0.7103], ["Ge", "4i", 0.372, 0, 0.5839], ["As", "4i", 0.3417, 0, 0.9576], ["As", "4i", 0.3476, 0, 0.3211], ["P", "4i", 0.0402, 0, 0.3234]], "relaxed_in": "r²SCAN+rVV10", "before_relaxation": {"source": "a calculated one from the Open Quantum Materials Database", "space_group": "C2/m", "cell": {"a": 15.935, "b": 3.791, "c": 9.583, "beta": 101.92}, "sites": [["Ge", "4i", 0.0678, 0, 0.0934], ["Ge", "4i", 0.2555, 0, 0.7114], ["Ge", "4i", 0.3747, 0, 0.58], ["As", "4i", 0.3416, 0, 0.9579], ["As", "4i", 0.3474, 0, 0.3144], ["P", "4i", 0.0372, 0, 0.3296]]}}, "notes_on_the_results": {"notes": ["DFT reaches this structure both by itself and after a learned potential has taken the relaxation's first steps. No distortion of lower symmetry was looked for, except any that an order of spins or orbitals brings, so the crystal may be unstable against one.", "Through its 2 As and 1 P, Ge1 shares corners with 6 Ge (Ge–As/P–Ge 92 to 99°). Through its 3 As, Ge2 shares corners with 6 Ge (Ge–As–Ge 92 to 100°). Through its 1 As and 2 P, Ge3 shares corners with 6 Ge (Ge–P/As–Ge 94 to 104°).", "The strongest bonds, judged by their lengths, form layers, and the shortest contact between those is As–As at 3.45 Å.", "The formation energy is relative to diamond Ge, grey As and black P (measured enthalpies usually start from red P or else from white P, which lies higher).", "No moments survive from a start with parallel spins.", "The band gap is direct, at the zone-boundary point k = (1, 0, −0.5). Here k is in the reciprocal axes of the conventional cell.", "At its size, the gap in r²SCAN+rVV10 is typically 20 to 40% too narrow, by our tests, and can be under half the real one."]}, "run_times": {"relaxation_and_ground_state": ["The learned potential PET-MAD, first guess at the structure, which DFT may not use (12 atoms): 15 s on 4 vCPUs (AMD EPYC).", "r²SCAN+rVV10 single point, 2 runs (12 atoms, 36 k-points, spin-polarised): 16 to 17 s each on 4 vCPUs (AMD EPYC).", "r²SCAN+rVV10 relaxation, 5 runs (12 atoms): from 5 s (36 k-points, 2 steps) to 14 s (36 k-points, 11 steps) on 16 vCPUs (AMD EPYC), summing to 46 s.", "r²SCAN+rVV10 single point with band energies, 5 runs (12 atoms, 96 k-points): from 7 s (bands at 30 k-points) to 14 s (bands at 140 k-points) on 16 vCPUs (AMD EPYC), summing to 44 s.", "Together these used 27 vCPU-minutes."]}}